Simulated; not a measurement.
{"formula": "MnSb2O6Te", "space_group": "C2/c", "property": "altermagnetism and spin splitting", "method": {"name": "r²SCAN+U (U = 1.7 eV on Mn)", "program": "dft", "known_error": "Its classing of a given order agreed with a second analysis for all 137 antiferromagnets in our tests, so it is as sure as the calculated order and structure."}, "notes": ["These values belong to the calculated collinear order, which may well not be the real one, and another order would have others.", "In the calculated order, spins are opposed in all of the Mn–Mn pairs at 5.49 Å and in none at 5.92 Å. The real crystal's pattern can be another.", "The values leave out spin–orbit coupling.", "The remaining notes are on the crystal's structure and ground state.", "In our tests on oxides, the gap in r²SCAN with a U missed measured ones by 0.5 eV on average, and was about as often too wide as too narrow.", "r²SCAN+U can choose the wrong magnetic order, or give one to a crystal that really has none."], "caution": "The crystal's structure or ground state is in some doubt; see the notes after the results.", "structure": {"cell": {"a": 9.243, "b": 5.922, "c": 11.147, "beta": 101.34}, "sites": [["Mn", "4c", 0.25, 0.25, 0], ["Sb", "8f", 0.12, 0.2226, 0.5814], ["O", "8f", 0.0576, 0.1506, 0.0741], ["O", "8f", 0.1555, 0.0098, 0.8052], ["O", "8f", 0.1937, 0.4263, 0.4448], ["Te", "4e", 0, 0.1949, 0.25]], "relaxed_in": "r²SCAN+U (U = 1.7 eV on Mn)", "starting_structure": "a calculated one from the Open Quantum Materials Database"}, "values": {"is_altermagnet": false, "largest_spin_moment_within_a_sphere_μB": 4.11, "best_other_order_less_best_altermagnet_meV_per_magnetic_atom": -1.7}, "ground_state": {"method": "r²SCAN+U", "program": "dft", "energy_above_hull_meV_per_atom": 194, "magnetic_order": "antiferromagnetic"}, "notes_on_the_results": {"notes": ["It isn't an altermagnet, since a translation takes one spin's atoms to the other's, which makes the two spins' bands the same at every k-point. Of the orders that were searched, the best altermagnet lies 1.7 meV per Mn higher. That compares the best order of each sort on the structure and k-points of the search's rougher runs, and so leaves out what each gains by relaxing.", "The remaining notes are on the crystal's structure and ground state.", "The crystal's relaxation moved far from the starting structure."]}}